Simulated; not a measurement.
{"title": "HBr turning AsH₂ into AsH₃, on bare In₀.₅Ga₀.₅As(110) (after 2 HBr), with its Br going to Ga", "sort": "an anion's removal by an acid", "process": "chemical etching, by neutral molecules or atoms in a vacuum, with no ions, light or solvent", "equation": "*Ga + *AsH₂ + HBr(g) → *Ga–Br + AsH₃(g)", "notation": "A star marks an atom that is bound to the rest of the solid, a dot a dangling bond, and (g) one molecule or atom in the gas. A cation is written with every halogen that touches it, shared ones included, and without its other anions, so that isn't its valence.", "surface": "bare In₀.₅Ga₀.₅As(110). The surface had already been through *Ga + *As + HBr(g) → *Ga–Br + *As–H. Then came *Ga + *AsH + HBr(g) → *Ga–Br + *AsH–H. Each earlier step gave the lowest such product that a search found, whatever its barrier.", "molecules": ["HBr, hydrogen bromide"], "series": [{"series": "A molecule parts over two of the surface's atoms (the etchant: HBr; the proton's relay: none; the earlier steps: 2 × HBr on one anion; the atoms to which its halves are drawn: a cation and AsH₂)", "what_changes": "the surface and its site", "here": "bare In₀.₅Ga₀.₅As(110); Ga and AsH₂"}, {"series": "A molecule parts over two of the surface's atoms (the etchant: HX; the proton's relay: none; the surface: bare In₀.₅Ga₀.₅As(110); the earlier steps: 2 × HX on one As; the atoms to which its halves are drawn: Ga and AsH₂)", "what_changes": "the halogen X", "here": "Br"}], "method": {"slab": "The slab was cut from the bulk crystal, with 5 atomic layers and a bare, relaxed back. The lowest 2 are held. For this record DFT relaxed all but the 24 held atoms of the slab's 64 (Ga₁₅In₁₅As₃₀H₂Br₂), in a periodic cell of 10.16 by 14.35 Å at 90° (1.46 nm²) that is 25 Å high. The cell's sides and the held atoms' places were set beforehand, with our DFT code, another plane-wave PAW code.", "dft": "Plane-wave PAW DFT in VASP 6.6.1, with a cutoff of 500 eV, a 2×2 mesh of k-points shifted from Γ by 0.5 and 0.5 of a step, Gaussian smearing of 0.01 eV and a dipole correction. Each gas is one molecule in a box, at the same cutoff. The PAW datasets are VASP's As_GW, As_d, Br_GW, Ga_d, H_GW and In_d, whose projectors are applied in real space on slabs. Of an element's two, the one with the d shell as valence is for its atoms in the bonds that the search named, those that leave, those bound to N, O or F before the step, and a gas's. Structures were converged on r²SCAN+rVV10's own forces, to 0.045 eV/Å unless a doubt says otherwise, by our optimiser, in which a learned potential only chooses the next point. A few later relaxations took BFGS steps instead. Each energy is then a single point from a fresh start, with its total moment held at a whole number. Where a closed shell on a slab had orbitals that polarise easily, or a narrow gap, a start with opposed moments was tried too, and a triplet if that won, if the gap was narrow or, in r²SCAN+rVV10, if one atom had filled and empty levels close together. A molecule with a small gap was tried at other total moments. Other methods began from r²SCAN+rVV10's moments, and on a slab kept an open shell's total. The lowest state is given, and that search can miss a lower one. The values in HSE06-D3(BJ), rev-vdW-DF2 and RPBE are such single points on r²SCAN+rVV10's structures, and not those methods' own minima or saddles. RPBE has no dispersion term, so can put a state that dispersion binds, as it does a large adsorbed molecule, far too high. Short launches in RPBE start each run, seed its spins, and print the charges of r²SCAN+rVV10's orbitals, which they then hold still. Their energies and forces, of which VASP can warn, aren't used. HSE06's exact exchange is on VASP's coarser grid (PRECFOCK = Fast), which by an estimate puts about 1% of such cases off by 0.02 to 0.05 eV, or over 10% of a small value.", "search": "Paths were searched with the potential PET-MAD (PET-MAD-S 1.6, learned from r²SCAN without spin), with D3(BJ) added. From 3 choices of reacting atoms it relaxed 80 poses with the bonds half made, tried to climb from 16 of them to saddles, and drove the bonds from 26 other starts, and found 1 path. The choices were of these sorts: over two atoms that aren't bonded; over two bonded atoms. 2 of the lowest paths were then tried in DFT. The record gives one that runs downhill from the gas if there is one, and otherwise the lowest, preferring those without side reactions. Each saddle has a negative curvature in DFT, and was followed down on both sides. A lower path, or another reaction altogether, may exist. Any barrier between the gas and the path's start wasn't searched for in DFT. Beside those counts, a second search from 33 new starts, with another learned potential, offered DFT two further paths. The path that is given came from it. The lowest product was also sought by a second search, from new starts. DFT also relaxed another form of the surface before the step, which was built with the same rearrangement as in one of the step's products.", "zero_point_terms": "They are harmonic, from the vibrations of 15 atoms at and around the reacting bonds, with all the others held. DFT's are from central differences of 0.03 Å, which soften the turning of an X–H, so that a free H₂'s or HF's reads up to about 200i cm⁻¹. "}, "known_errors": ["This sort of step hasn't been checked against measurements. Where 17 saddles from the same search were set against experiments, mostly for small molecules on silicon and metals, r²SCAN+rVV10's energy from the gas was off by 0.38 eV on average (70% of their mean size), and too low in 16. These checks, and any counts of repeated searches, are from calculations in our DFT code, another code. The quickest 26 of 28 steps that were searched afresh in both codes had the same sort of outcome, though in one a search found only a part of the path. Their r²SCAN+rVV10 barriers and other energies differed by a mean 0.018 eV (under 2%), and by at most 0.05 eV but for two reaction energies (0.13 and 0.28 eV), whose searches probably found different products. The other 2 weren't compared.", "In a random 44 steps with a whole barrier, a harder search from another seed moved that by a mean 0.04 eV (3%), and lowered no highest saddle by over 0.05 eV, but in two it found only a barrier 0.3 or 0.5 eV (5 or 48%) higher. Of eight with a partial or stray path, it lowered one by 1.05 eV (75% of those barriers' mean). Of 11 with no barrier, it gave a saddle in one. ", "Energies are electronic ones, extrapolated to no smearing, with no zero-point, thermal or entropy terms and no spin–orbit coupling. They hold for this slab and coverage, and the slab's size wasn't varied for this case.", "A surface that earlier steps prepared may not be in its lowest form. "], "doubts": ["The alloy is modelled as ordered, with alternate cube planes of In and Ga, so that the two alternate along the face's chains.", "Some of these results are doubtful; see the notes after them."], "reacting_bonds": {"mechanism_searched": "The molecule's Br goes to Ga. Its H goes to AsH₂, which leaves as AsH₃.", "site_and_mechanism": "over two atoms that aren't bonded", "bonds_to_form": ["Ga56–Br65", "As49–H66"], "bonds_to_break": ["Br65–H66"], "bonds_free_to_break_or_stay": ["As49–Ga44", "As49–In52"]}, "outcome": "One saddle was found on the path. The step's largest rise is from the path's start to the products apart. Once what leaves is taken away, Br63 moves by 4.0 Å and bonds to Ga44 and In52. No path with both motions was calculated, and one may rise higher.", "values": [{"quantity": "barrier", "definition": "The energy of the saddle less that of the path's start.", "eV": {"r²SCAN+rVV10": 0.74, "HSE06-D3(BJ)": 0.85, "rev-vdW-DF2": 0.61, "RPBE": 0.63}, "agreement": "The slab's 3 methods with dispersion span 0.24 eV, or 32% of r²SCAN+rVV10's value.", "zero_point_term_to_add_eV": {"r²SCAN+rVV10": -0.04}}, {"quantity": "saddle's energy from the gas", "definition": "The energy of the saddle less that of the reactants apart. It's negative where the saddle lies below the gas's level.", "eV": {"r²SCAN+rVV10": -0.04, "HSE06-D3(BJ)": 0.03, "rev-vdW-DF2": -0.13, "RPBE": 0.42}, "agreement": "The slab's 3 methods with dispersion lie on both sides of zero, and span 0.16 eV. RPBE, without dispersion, has the opposite sign to r²SCAN+rVV10.", "zero_point_term_to_add_eV": {"r²SCAN+rVV10": -0.04}}, {"quantity": "reverse barrier", "definition": "The energy of the saddle less that of the path's end.", "eV": {"r²SCAN+rVV10": 0.05, "HSE06-D3(BJ)": 0.08, "rev-vdW-DF2": 0.06, "RPBE": 0.1}, "agreement": "The slab's 3 methods with dispersion span 0.03 eV.", "zero_point_term_to_add_eV": {"r²SCAN+rVV10": -0.07}}, {"quantity": "largest rise", "definition": "Each method's own largest rise from one state to a later one, between the reactants and the products, among the states that it calculated. In r²SCAN+rVV10 it's from the path's start to the products apart. In r²SCAN+rVV10 its surface after the step lies 0.85 eV above the lowest product found, so a better way to the gas may need up to that much less.", "eV": {"r²SCAN+rVV10": 0.79, "HSE06-D3(BJ)": 1.01, "rev-vdW-DF2": 0.61, "RPBE": 0.63}, "agreement": "The slab's 3 methods with dispersion span 0.40 eV, or 51% of r²SCAN+rVV10's value.", "zero_point_term_to_add_eV": {"r²SCAN+rVV10": 0.01}}, {"quantity": "reaction energy"}, {"quantity": "reaction energy to the lowest product found"}, {"quantity": "reaction energy before anything leaves"}, {"quantity": "desorption energy of what leaves", "definition": "The energy of the products apart less that of the path's end. It includes the surface's relaxation afterwards, and no barrier to it was searched for. In r²SCAN+rVV10 its surface after the step lies 0.85 eV above the lowest product found, so a better way to the gas may need up to that much less.", "eV": {"r²SCAN+rVV10": 0.1, "HSE06-D3(BJ)": 0.24, "rev-vdW-DF2": -0.05, "RPBE": -0.68}, "agreement": "The slab's 3 methods with dispersion disagree on the sign, and span 0.29 eV. RPBE, without dispersion, has the opposite sign to r²SCAN+rVV10.", "zero_point_term_to_add_eV": {"r²SCAN+rVV10": -0.02}}, {"quantity": "reaction energy, from a lower form of the surface"}], "rate_constants": {"about": "log₁₀ of rates in s⁻¹ over one saddle at one site, by harmonic transition-state theory. Each takes its method's energies, and r²SCAN+rVV10's quantum vibrations of the atoms that the zero-point terms cover, with those under 50 cm⁻¹ raised to that. The spread is that of the methods with dispersion. It isn't the whole error, since tunnelling, other paths, anharmonic motion and the other atoms' entropy are left out. None is given where a barrier is too low for the theory, or from a molecule that the method binds by under 3kT. They haven't been checked against measurements, and aren't rates of growth or etching.", "tables": [{"of": "From the gas over the saddle. It's for a free site and an ideal gas at 1 Torr, and holds while adsorbed molecules mostly desorb again. None is given where they would mostly fill the site.", "rates": [{"celsius": 250, "log10_per_second": {"r²SCAN+rVV10": 3.4, "HSE06-D3(BJ)": 2.7, "rev-vdW-DF2": 4.2, "RPBE": -1.0}, "spread_in_decades": 1.5}, {"celsius": 600, "log10_per_second": {"r²SCAN+rVV10": 3.2, "HSE06-D3(BJ)": 2.8, "rev-vdW-DF2": 3.8, "RPBE": 0.6}, "spread_in_decades": 1.0}]}, {"of": "From the path's start over the saddle. The molecule can desorb instead, so this doesn't rank gases by how readily they react.", "rates": [{"celsius": 25, "log10_per_second": {"r²SCAN+rVV10": 1.1, "HSE06-D3(BJ)": -0.8, "rev-vdW-DF2": 3.4, "RPBE": 3.0}, "spread_in_decades": 4.2}, {"celsius": 250, "log10_per_second": {"r²SCAN+rVV10": 6.3, "HSE06-D3(BJ)": 5.2, "rev-vdW-DF2": 7.6, "RPBE": 7.4}, "spread_in_decades": 2.4}, {"celsius": 600, "log10_per_second": {"r²SCAN+rVV10": 9.1, "HSE06-D3(BJ)": 8.4, "rev-vdW-DF2": 9.9, "RPBE": null}, "spread_in_decades": 1.5}]}]}, "states": {"about": "All of these are r²SCAN+rVV10's, unless a key names another method. An atom's number is its place in the cell, and a bonded neighbour is any atom within about 1.3 times the sum of the covalent radii, which at a saddle can be a mere contact. Energies count from the surface before the step, with any arriving gas far away. An imaginary wavenumber is from DFT's curvature along a direction that the optimiser's model gave, so its size is roughly a lower limit. Stiff vibrations are the harmonic ones above 1300 cm⁻¹, of the atoms around the reacting bonds alone. A slab's gap and edges are those of the whole thin slab at its k-points, surface states and underside included, so they aren't the material's own. Those points omit Γ, so they can overstate even the slab's gap, and serve only to compare states. Where a molecule has no bound empty level, its LUMO is a state of its box. The dipole is the whole cell's, and is positive where its positive end is on top. Bader's charges are from VASP's smooth valence density, in basins that critic2 found, and in tests lay up to 0.23 e from those of our DFT code (about 6% of Si's, and 10% of H's). ", "in_order": [{"state": "the surface before the step", "is": "a minimum", "lengths_Å": {"As49–Ga44": 2.49, "As49–In52": 2.67}, "stiff_vibrations_per_cm": [2063, 2262], "bonded_neighbours_Å": {"Ga44": "As38 2.42, As47 2.44, As35 2.49, As49 2.49", "As49": "H62 1.50, H64 1.53, Ga44 2.49, In52 2.67", "In52": "As60 2.53, As37 2.58, As49 2.67", "Ga56": "As50 2.40, As59 2.42, As47 2.44"}, "bader_charges_e": {"Ga44": 0.73, "As49": 0.19, "In52": 0.74, "Ga56": 0.64}, "gap_eV": {"r²SCAN+rVV10": 1.58, "HSE06-D3(BJ)": 1.97}, "band_edges_from_the_vacuum_eV": {"r²SCAN+rVV10": {"highest_filled": -5.84, "lowest_empty": -4.26}, "HSE06-D3(BJ)": {"highest_filled": -6.02, "lowest_empty": -4.05}}, "dipole_e_Å": -0.39}, {"state": "the arriving gas", "is": "a molecule of HBr", "lengths_Å": {"Br65–H66": 1.42}, "stiff_vibrations_per_cm": [2650], "bonded_neighbours_Å": {"Br65": "H66 1.42", "H66": "Br65 1.42"}, "bader_charges_e": {"Br65": -0.13, "H66": 0.13}, "homo_lumo_gap_eV": {"r²SCAN+rVV10": 6.77, "HSE06-D3(BJ)": 7.31}}, {"state": "the path's start", "is": "a minimum", "energy_eV": -0.78, "lengths_Å": {"Ga56–Br65": 2.61, "As49–H66": 3.62, "Br65–H66": 1.64, "As49–Ga44": 2.49, "As49–In52": 2.68}, "stiff_vibrations_per_cm": [2089, 2242], "bonded_neighbours_Å": {"Ga44": "As38 2.43, As47 2.43, As35 2.49, As49 2.49", "As49": "H62 1.50, H64 1.52, Ga44 2.49, In52 2.68", "In52": "As60 2.53, As37 2.56, As49 2.68", "Ga56": "As50 2.44, As59 2.45, As47 2.48, Br65 2.61", "Br65": "H66 1.64, Ga56 2.61", "H66": "Br65 1.64, Br61 1.79"}, "bader_charges_e": {"Ga44": 0.73, "As49": 0.17, "In52": 0.73, "Ga56": 0.76, "Br65": -0.38, "H66": 0.28, "sum over the atoms from the gas": -0.11}, "gap_eV": {"r²SCAN+rVV10": 1.59, "HSE06-D3(BJ)": 1.98}, "dipole_e_Å": -0.27, "other_bonds_since_the_reactants": "Br61–H66 formed"}, {"state": "the saddle", "is": "a saddle", "energy_eV": -0.04, "lengths_Å": {"Ga56–Br65": 2.55, "As49–H66": 1.79, "Br65–H66": 1.72, "As49–Ga44": 3.19, "As49–In52": 2.75}, "angles_deg": {"H66–Br65–Ga56": 97, "Br65–H66–As49": 169, "Ga44–As49–H66": 85, "In52–As49–H66": 161}, "stiff_vibrations_per_cm": [1950, 2191], "bonded_neighbours_Å": {"Ga44": "As38 2.39, As47 2.40, As35 2.43", "As49": "H62 1.51, H64 1.55, H66 1.79, In52 2.75", "In52": "As60 2.54, As37 2.58, As49 2.75", "Ga56": "As50 2.43, As59 2.46, As47 2.49, Br65 2.55", "Br65": "H66 1.72, Ga56 2.55", "H66": "Br65 1.72, As49 1.79"}, "bader_charges_e": {"Ga44": 0.67, "As49": 0.3, "In52": 0.73, "Ga56": 0.77, "Br65": -0.37, "H66": 0.15}, "gap_eV": {"r²SCAN+rVV10": 1.54, "HSE06-D3(BJ)": 1.91}, "dipole_e_Å": -0.46}, {"state": "the path's end", "is": "a minimum", "energy_eV": -0.09, "lengths_Å": {"Ga56–Br65": 2.41, "As49–H66": 1.54, "Br65–H66": 2.26, "As49–Ga44": 3.44, "As49–In52": 2.84}, "stiff_vibrations_per_cm": [1837, 2028, 2243], "bonded_neighbours_Å": {"Ga44": "As38 2.39, As47 2.40, As35 2.43", "As49": "H62 1.51, H64 1.53, H66 1.54, In52 2.84", "In52": "As60 2.52, As37 2.55, As49 2.84", "Ga56": "Br65 2.41, As50 2.44, As59 2.47, As47 2.52", "Br65": "Ga56 2.41", "H66": "As49 1.54"}, "bader_charges_e": {"Ga44": 0.66, "As49": 0.56, "In52": 0.72, "Ga56": 0.82, "Br65": -0.52, "H66": -0.04}, "gap_eV": {"r²SCAN+rVV10": 1.46, "HSE06-D3(BJ)": 1.84}, "dipole_e_Å": -0.56}, {"state": "the surface after the step", "is": "a minimum", "lengths_Å": {"Ga56–Br65": 2.35}, "bonded_neighbours_Å": {"Ga44": "As47 2.42, As38 2.43, As35 2.46, Br63 2.71", "In52": "As60 2.54, As37 2.55, Br63 2.78", "Ga56": "Br65 2.35, As50 2.46, As59 2.49, As47 2.54", "Br65": "Ga56 2.35"}, "bader_charges_e": {"Ga44": 0.78, "In52": 0.81, "Ga56": 0.86, "Br65": -0.56}, "gap_eV": {"r²SCAN+rVV10": 1.56, "HSE06-D3(BJ)": 1.94}, "band_edges_from_the_vacuum_eV": {"r²SCAN+rVV10": {"highest_filled": -6.06, "lowest_empty": -4.5}, "HSE06-D3(BJ)": {"highest_filled": -6.26, "lowest_empty": -4.32}}, "dipole_e_Å": -0.6, "other_bonds_since_the_reactants": "Ga44–Br63 and In52–Br63 formed, and Ga55–Br63 parted"}, {"state": "the leaving gas", "is": "a molecule of AsH₃", "lengths_Å": {"As49–H66": 1.52}, "stiff_vibrations_per_cm": [2181, 2198, 2200], "bonded_neighbours_Å": {"As49": "H62 1.52, H64 1.52, H66 1.52", "H66": "As49 1.52"}, "bader_charges_e": {"As49": 0.73, "H66": -0.24}, "homo_lumo_gap_eV": {"r²SCAN+rVV10": 6.76, "HSE06-D3(BJ)": 6.84}}]}, "structures": {"about": "Positions in Å of the reacting groups and the atoms that hold them, with the vacuum along +z. The minima and saddles are r²SCAN+rVV10's. The slab is periodic in its plane, so two bonded atoms may be printed a cell apart.", "the path's start": "As35 -0.70 2.28 10.55; As37 -0.87 -1.32 12.45; As38 2.65 3.59 12.49; Ga44 0.23 3.66 12.40; As47 -0.74 5.87 12.67; As49 -0.48 2.27 14.35; As50 2.71 7.46 14.80; In52 0.52 -0.20 14.30; Ga56 0.31 7.27 14.43; As59 -0.66 9.44 15.01; As60 2.95 -0.18 15.02; Br61 2.21 3.62 16.47; H62 -0.75 2.99 15.64; H64 -1.92 1.99 13.95; Br65 -0.35 5.89 16.54; H66 0.89 4.84 16.51", "the saddle": "As35 -0.72 2.23 10.54; As37 -0.86 -1.26 12.50; As38 2.69 3.59 12.51; Ga44 0.34 3.76 12.10; As47 -0.77 5.83 12.63; As49 -0.40 2.52 14.95; As50 2.68 7.40 14.82; In52 0.54 0.04 14.24; Ga56 0.29 7.21 14.42; As59 -0.68 9.39 15.00; As60 2.95 -0.17 15.01; Br61 2.46 3.24 16.40; H62 -0.78 2.03 16.33; H64 -1.84 2.36 14.40; Br65 -0.52 5.73 16.33; H66 -0.41 4.22 15.50", "the path's end": "As35 -0.73 2.23 10.54; As37 -0.88 -1.28 12.46; As38 2.66 3.60 12.53; Ga44 0.32 3.79 12.07; As47 -0.75 5.85 12.66; As49 -0.42 2.34 15.09; As50 2.68 7.42 14.83; In52 0.61 -0.15 14.20; Ga56 0.27 7.19 14.54; As59 -0.66 9.42 15.00; As60 2.99 -0.18 15.02; Br61 2.50 3.21 16.41; H62 -0.85 2.02 16.50; H64 -1.84 2.35 14.50; Br65 -0.51 5.84 16.37; H66 -0.30 3.86 15.30"}, "notes_on_the_results": {"doubts": ["What leaves is still bonded at the path's end (As49–In52), yet its leaving costs little or nothing. The surface's rearrangement afterwards probably hides that cost, so the desorption energy and the largest rise may be far too low.", "Another proposed path, which might be lower, came to nothing in DFT. The path has a hump, beyond which no minimum was found."]}, "run_times": ["search for the lowest product with the learned potential PET-MAD and D3(BJ), 3 runs (62 to 66 atoms): 154 to 229 s each on 16 vCPUs (AMD EPYC).", "r²SCAN+rVV10 relaxation in VASP, with the learned potential PET-MAD choosing the steps, 17 runs (60 to 66 atoms): 481 to 2,676 s each on 32 vCPUs (AMD EPYC, Intel Xeon).", "r²SCAN+rVV10 single point in VASP, after a rough start in RPBE, 21 runs (60 to 66 atoms): 407 to 1,972 s each on 32 vCPUs (AMD EPYC, Intel Xeon).", "r²SCAN+rVV10 relaxation of a molecule in VASP, with the learned potential PET-MAD choosing the steps, 3 runs (2 to 4 atoms): 61 to 141 s each on 8 vCPUs (AMD EPYC).", "r²SCAN+rVV10 single point of a molecule in VASP, after a rough start in RPBE, 3 runs (2 to 4 atoms): 95 to 119 s each on 8 vCPUs (AMD EPYC).", "relaxations with the learned potential PET-MAD and D3(BJ), 2 runs (62 to 64 atoms): 65 to 77 s each on 8 vCPUs (AMD EPYC).", "search for the step's paths with the learned potential PET-MAD and D3(BJ) (66 atoms): 2,200 s on 16 vCPUs (AMD EPYC).", "starts for a second search with the learned potential PET-MAD and D3(BJ) (66 atoms): 182 s on 8 vCPUs (AMD EPYC).", "searches for saddles and their ends with a learned potential, and not DFT (66 atoms): 49 s on one shared H100.", "single points on a second search's paths with the learned potential PET-MAD and D3(BJ) (66 atoms): 91 s on 4 vCPUs (AMD EPYC).", "r²SCAN+rVV10 search for saddles and their ends in VASP, with the learned potential PET-MAD choosing the steps (66 atoms): 25,535 s on 32 vCPUs (AMD EPYC).", "first guesses at the step's saddles with the learned potential PET-MAD and D3(BJ) (66 atoms): 154 s on 16 vCPUs (Intel Xeon).", "relaxations with a learned potential, and not DFT (62 atoms): 12 s on one shared H100.", "checks of the proposed structures with the learned potential PET-MAD and D3(BJ) (66 atoms): 33 s on 8 vCPUs (AMD EPYC).", "rev-vdW-DF2 single point in VASP, after a rough start in RPBE, 7 runs (62 to 66 atoms): 699 to 2,180 s each on 32 vCPUs (AMD EPYC, Intel Xeon).", "RPBE single point in VASP, after a rough start in RPBE, 7 runs (62 to 66 atoms): 323 to 1,920 s each on 32 vCPUs (AMD EPYC, Intel Xeon).", "HSE06-D3(BJ) single point in VASP, after a rough start in RPBE, 7 runs (62 to 66 atoms): 1,917 to 3,368 s each on 32 vCPUs (AMD EPYC, Intel Xeon).", "rev-vdW-DF2 single point of a molecule in VASP, after a rough start in RPBE, 2 runs (2 to 4 atoms): 32 to 37 s each on 8 vCPUs (AMD EPYC, Intel Xeon).", "RPBE single point of a molecule in VASP, after a rough start in RPBE, 2 runs (2 to 4 atoms): 15 to 18 s each on 8 vCPUs (AMD EPYC, Intel Xeon).", "HSE06-D3(BJ) single point of a molecule in VASP, after a rough start in RPBE, 2 runs (2 to 4 atoms): 23 s each on 8 vCPUs (AMD EPYC, Intel Xeon).", "r²SCAN+rVV10 force constants by finite differences in VASP, 5 runs (62 to 66 atoms): 10,266 to 18,506 s each on 32 vCPUs (AMD EPYC, Intel Xeon).", "r²SCAN+rVV10 force constants by finite differences in VASP, 2 runs (2 to 4 atoms): 238 to 602 s each on 8 vCPUs (AMD EPYC, Intel Xeon).", "r²SCAN+rVV10 relaxation in VASP, by BFGS steps (64 atoms): 3,043 s on 32 vCPUs (AMD EPYC)."]}